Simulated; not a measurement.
{"formula": "KTl2F3", "space_group": "Immm", "property": "effective masses", "method": {"name": "r²SCAN without spin–orbit coupling or phonons, as the bare bands' conductivity masses, averaged over each edge's carriers at 300 K", "program": "The DFT code and BoltzTraP2 26.3.1", "known_error": "Without spin–orbit coupling, masses in compounds of Tl, Pb, Bi, Po or At can be far off, and in our tests on two lead chalcogenides were about four times the measured ones or more."}, "notes": ["A carrier's mass is the harmonic mean over directions.", "The distance to the next band is the least at one k-point, among the states within 0.1 eV of the edge.", "Spin–orbit coupling on its heavy atoms can change the masses markedly.", "Coordinates of k are in the reciprocal axes of the conventional cell.", "The remaining notes are on the crystal's structure and ground state.", "Without spin–orbit coupling, the gap in r²SCAN of a halide of Tl or Pb is typically about 10% too narrow.", "With spin–orbit coupling a gap in r²SCAN is usually too narrow, so it needn't be nearer the real one than the gap without."], "caution": "Some of these results are doubtful; see the notes after them.", "structure": {"cell": {"a": 3.854, "b": 5.455, "c": 11.765}, "sites": [["K", "2a", 0, 0, 0], ["Tl", "4i", 0, 0, 0.3324], ["F", "2d", 0.5, 0, 0.5], ["F", "4j", 0.5, 0, 0.1536]], "relaxed_in": "r²SCAN", "starting_structure": "a calculated one from the Alexandria database"}, "values": {"electron_mass_mₑ": 0.54, "electron_masses_by_direction_mₑ": {"along a": 0.38, "along b": 0.5, "along c": 1.1}, "electron_density_of_states_mass_mₑ": 1.4, "effective_density_of_conduction_states_at_300_K_per_cm3": 4.3e+19, "conduction_bottom_at": "near k = (0, 0.59, 0)", "distance_to_the_next_conduction_band_eV": 0.49, "hole_mass_mₑ": 0.92, "hole_masses_by_direction_mₑ": {"along b": 0.53, "along a": 0.72, "along c": 46}, "hole_density_of_states_mass_mₑ": 2.4, "effective_density_of_valence_states_at_300_K_per_cm3": 9.1e+19, "valence_top_at": "zone-boundary point k = (0.5, 0.5, 0.5)", "distance_to_the_next_valence_band_eV": 0.29}, "ground_state": {"method": "r²SCAN", "program": "dft", "energy_above_hull_meV_per_atom": 37, "magnetic_order": "none"}, "notes_on_the_results": {"notes": ["HSE06 puts the conduction bottom at zone-boundary point k = (0.5, 0.5, 0), so the electrons' masses may differ from these."]}, "run_times": {"this_property": ["r²SCAN single point with band energies, 4 runs (6 atoms, 72 k-points): from 8 s (bands at 77 k-points) to 15 s (bands at 283 k-points) on 4 vCPUs (Intel Xeon), summing to 46 s.", "r²SCAN single point with band energies, 2 runs (6 atoms, 72 k-points, bands at 320 k-points): 5 to 8 s each on 16 vCPUs.", "BoltzTraP2, band interpolation and Boltzmann transport (6 atoms, 3 bands, 648 irreducible k-points): 29 s on 4 vCPUs (AMD EPYC).", "Together these used 8.5 vCPU-minutes."]}}